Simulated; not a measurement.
{"formula": "C4H10N4O2", "space_group": "C2/c", "property": "effective masses", "method": {"name": "r²SCAN+rVV10 without spin–orbit coupling or phonons, as the bare bands' conductivity masses, averaged over each edge's carriers at 300 K", "program": "The DFT code and BoltzTraP2 26.3.1"}, "notes": ["A carrier's mass is the harmonic mean over directions.", "The distance to the next band is the least at one k-point, among the states within 0.1 eV of the edge.", "Values are capped at 50 mₑ. A heavier mass is only rough, and the interpolation's noise can make it far too light.", "Coordinates of k are in the reciprocal axes of the conventional cell.", "The remaining notes are on the crystal's structure and ground state.", "In a crystal of molecules, the gap in r²SCAN+rVV10 was typically 35 to 45% narrower than by G₀W₀ in our tests."], "caution": "Some of these results are doubtful; see the notes after them.", "values": {"electron_mass_mₑ": 16, "electron_masses_by_direction_mₑ": {"at 19° from c": 8.5, "at 19° from the normal to the bc plane": 25, "along b": 32}, "electron_density_of_states_mass_mₑ": 19, "effective_density_of_conduction_states_at_300_K_per_cm3": 2.1e+21, "conduction_bottom_at": "near k = (0.33, 0.75, 0.08)", "distance_to_the_next_conduction_band_eV": 0.0, "hole_mass_mₑ": 25, "hole_masses_by_direction_mₑ": {"at 2° from the normal to the bc plane": 12, "at 2° from c": 44, "along b": "over 50"}, "hole_density_of_states_mass_mₑ": 26, "effective_density_of_valence_states_at_300_K_per_cm3": 3.4e+21, "valence_top_at": "Γ", "distance_to_the_next_valence_band_eV": 0.0}, "structure": {"cell": {"a": 5.602, "b": 10.024, "c": 11.788, "beta": 90.81}, "sites": [["C", "8f", 0.0473, 0.079, 0.1891], ["C", "8f", 0.2738, 0.0623, 0.9026], ["H", "8f", -0.0242, 0.1651, 0.1431], ["H", "8f", 0.1303, 0.3874, 0.1653], ["H", "8f", 0.1481, 0.4648, 0.5813], ["H", "8f", 0.2418, 0.0831, 0.1893], ["H", "8f", 0.2831, 0.1256, 0.9775], ["O", "8f", 0.0488, 0.2491, 0.5991], ["N", "8f", 0.0259, 0.0418, 0.8694], ["N", "8f", 0.1282, 0.1407, 0.6328]], "relaxed_in": "r²SCAN+rVV10", "starting_structure": "a measured one from the Crystallography Open Database"}, "ground_state": {"method": "r²SCAN+rVV10", "program": "dft", "energy_above_hull_meV_per_atom": 402, "magnetic_order": "none"}, "notes_on_the_results": {"notes": ["Holes, whose edge lies at Γ: 12.2 mₑ at 2° from the normal to the bc plane, 43.8 at 2° from c and 74 along b, with a harmonic mean of 25.3. Their density-of-states mass, with all bands and valleys, is 26.4 mₑ. At the edge's own wavevector, the next band lies 0.03 eV lower. Among the states within 0.1 eV of the edge, that vertical distance falls to zero.", "HSE06 puts the conduction bottom near k = (0.39, 0.74, 0.1), so the electrons' masses may differ from these.", "HSE06 puts the valence top at zone-boundary point k = (0.5, 0.5, 0), so the holes' masses may differ from these.", "The remaining notes are on the crystal's structure and ground state.", "Its volume ends 14% smaller and its cell's c ends 12% shorter than in the measured structure from which it began. The calculation leaves out thermal and zero-point expansion.", "Another structure of this formula, a measured one (COD 4503129) in space group P-1, made of separate CH₄ON₂ and C₃H₆ON₂ groups, lies 334 meV per atom below the crystal."], "on_the_method": {"known_error": "We have no test on crystals of molecules or on bands as narrow as its electrons' and holes', whose masses depend strongly on the functional, and whose real carriers often hop as small polarons."}}, "run_times": {"this_property": ["r²SCAN+rVV10 single point with band energies, 6 runs (40 atoms, 30 k-points): from 6 s (bands at 2 k-points) to 27 s (bands at 320 k-points) on 16 vCPUs (AMD EPYC), summing to 1.8 min.", "BoltzTraP2, band interpolation and Boltzmann transport (40 atoms, 8 bands, 467 irreducible k-points): 7 s on 4 vCPUs (AMD EPYC).", "Together these used 29 vCPU-minutes."]}}